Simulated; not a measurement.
{"formula": "NaCmBr4", "space_group": "P-1", "property": "band gap", "method": {"name": "HSE06, without phonons or spin–orbit coupling, but for the values that name the coupling", "program": "dft", "known_error": "We have no test on such magnets, and in our tests on four magnetic dioxides of actinides HSE06 missed the measured gap by 0.3 eV on average."}, "notes": ["Whether the gap is direct is judged in the zone of the magnetic cell, which is twice as large as the crystal's primitive cell and folds its bands.", "That is with the moments along c, and is only an estimate, since a magnet's band edges may be other states in the two methods.", "The remaining notes are on the crystal's structure and ground state.", "Nearly all the compounds of Cm from which the hull is built are copies of like elements' compounds, so a missing competing phase is likelier than usual.", "r²SCAN+rVV10 can choose the wrong magnetic order, or give one to a crystal that really has none."], "values": {"band_gap_eV": 4.82, "gap_type": "indirect", "least_direct_gap_eV": 4.92, "band_gap_with_spin_orbit_eV": 4.45}, "structure": {"cell": {"a": 6.892, "b": 7.115, "c": 7.386, "alpha": 90.06, "beta": 88.37, "gamma": 80.43}, "sites": [["Na", "2i", 0.2224, 0.1823, 0.0505], ["Cm", "2i", 0.2095, 0.6991, 0.4411], ["Br", "2i", 0.0618, 0.5003, 0.7559], ["Br", "2i", 0.0903, -0.0011, 0.7181], ["Br", "2i", 0.4011, 0.7771, 0.1177], ["Br", "2i", 0.4203, 0.2983, 0.3862]], "relaxed_in": "r²SCAN+rVV10", "starting_structure": "a guess, made by putting other elements into another crystal's structure, with its cell estimated from like compounds, by learned potentials and a fit to DFT's volumes"}, "ground_state": {"method": "r²SCAN+rVV10", "program": "dft", "energy_above_hull_meV_per_atom": 23, "band_gap_eV": 3.34, "band_gap_with_spin_orbit_eV": 2.98, "magnetic_order": "antiferromagnetic"}, "notes_on_the_results": {"notes": ["The gap with spin–orbit coupling is HSE06's, less the 0.37 eV that the coupling takes from the gap in r²SCAN+rVV10 on this structure."]}, "run_times": {"this_property": ["HSE06 single point with band energies (24 atoms, 9 k-points, bands at 7 k-points, spin-polarised): 10 min on 32 vCPUs (Intel Xeon)."]}}